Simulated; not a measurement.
{"formula": "NbPd4Cu", "space_group": "C2/m", "property": "Bader charges", "method": {"name": "r²SCAN, with Bader's analysis of the density", "program": "our DFT code", "known_error": "In our tests on over 100 crystals, our DFT code's and VASP's mean charges of an element differed by 0.01 e in the median, and by about 0.3 e at most, in perchlorates, where our DFT code's match a calculation with all the electrons."}, "notes": ["A Bader charge is not an oxidation state: in a salt it's usually smaller, and in an alloy it also counts how the atoms share the space.", "Our own script averages the atoms' charges, and gives any maximum of the density on a bond between two like atoms of a non-metal or metalloid to those atoms.", "Electrons between the atoms, as in an electride, count as an atom's unless the density has a maximum there."], "structure": {"cell": {"a": 9.143, "b": 3.655, "c": 5.608, "beta": 109.1}, "sites": [["Nb", "2a", 0, 0, 0], ["Pd", "4i", 0.3376, 0, 0.1721], ["Pd", "4i", 0.3451, 0, 0.6678], ["Cu", "2c", 0, 0, 0.5]], "relaxed_in": "r²SCAN", "starting_structure": "a calculated one from the Alexandria database"}, "values": {"mean_charges_e": {"Nb": 1.51, "Pd": -0.41, "Cu": 0.12}, "mean_basin_volumes_Å3": {"Nb": 12.6, "Pd": 16.1, "Cu": 11.7}}, "ground_state": {"method": "r²SCAN", "program": "our DFT code", "energy_above_hull_meV_per_atom": 32, "magnetic_order": "none"}, "run_times": {"this_property": ["Our DFT code, r²SCAN single point with Bader charges (6 atoms, 972 k-points): 39 s on 4 vCPUs (AMD EPYC)."]}}